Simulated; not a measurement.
{"formula": "ZrNb3Ir6", "space_group": "P2_1/m", "property": "orbital make-up of the electronic states", "method": {"name": "r²SCAN, with Löwdin's projections of the states", "program": "our DFT code", "known_error": "In our tests on 61 crystals, our DFT code and VASP agreed within 0.05 eV on a centre and 1 point on a share nine times in ten, but another choice of orbitals often changes a share by 10 to 60% of itself, and typically moves a centre by 0.1 eV, or by 0.3 for an early metal's d and 0.7 for a metal's p."}, "notes": ["Our DFT code projects the states on free atoms' orbitals, made orthogonal by Löwdin's method, and our own script averages over energy, so counts and shares are approximate.", "A shell's centre is the mean energy of the middle 80% of its filled states, over all its element's atoms, and its marks are the means around their 10% and 90% points. Its count includes its share of the bonds, so a formally empty shell has one too.", "Energies are from the Fermi level, and states are counted down to −12 eV, or −17 for Zr 4d and Nb 4d. A shell may have gaps between its marks, so its centre is a mean and needn't be a level. Weight in a distant band can pull a mark far out, and the centre too.", "Densities of states are of both spins, and are converged to about 5%, except beside narrow peaks and in dips. Those at the Fermi level are averaged over about 0.1 eV, so beside a steep edge they take in its tail.", "The rest of the states lies in shells that aren't named, such as most elements' outer s, or in no orbital, as between the atoms. Most metals' empty p shells aren't projected on, so their neighbours' counts and shares take in part of that weight.", "These states are calculated without spin–orbit coupling, which would split Ir 5d."], "values": {"filled_shells": {"Zr 4d": {"electrons_per_atom": 3.0, "centre_eV": -3.21, "lower_mark_eV": -5.9, "upper_mark_eV": -0.7}, "Nb 4d": {"electrons_per_atom": 4.1, "centre_eV": -2.95, "lower_mark_eV": -5.7, "upper_mark_eV": -0.5}, "Ir 5d": {"electrons_per_atom": 7.9, "centre_eV": -3.29, "lower_mark_eV": -5.5, "upper_mark_eV": -1.1}}, "states_at_the_fermi_level_per_eV_per_atom": 0.56, "mean_states_per_eV_per_atom_in_ranges_from_the_fermi_level": {"−1.5 to 0 eV": 0.87, "−0.3 to 0 eV": 0.63, "0 to 0.3 eV": 0.54, "0 to 1.5 eV": 0.61}, "shares_at_the_fermi_level_percent": {"Ir 5d": 44, "Nb 4d": 35, "Zr 4d": 7, "the rest": 14}, "states_at_the_fermi_level_per_eV_per_atom_of_its_element": {"Zr 4d": 0.39, "Nb 4d": 0.66, "Ir 5d": 0.4}}, "structure": {"cell": {"a": 8.732, "b": 3.998, "c": 9.057, "beta": 91.43}, "sites": [["Zr", "2e", 0.0561, 0.25, 0.3809], ["Nb", "2e", 0.2504, 0.25, 0.0165], ["Nb", "2e", 0.4426, 0.25, 0.5917], ["Nb", "2e", 0.6523, 0.25, 0.2087], ["Ir", "2e", 0.1514, 0.25, 0.7068], ["Ir", "2e", 0.3567, 0.25, 0.2965], ["Ir", "2e", 0.5463, 0.25, 0.8991], ["Ir", "2e", 0.7527, 0.25, 0.5073], ["Ir", "2e", 0.8444, 0.25, 0.8079], ["Ir", "2e", 0.9448, 0.25, 0.0922]], "relaxed_in": "r²SCAN", "starting_structure": "a calculated one from the Alexandria database"}, "ground_state": {"method": "r²SCAN", "program": "our DFT code", "energy_above_hull_meV_per_atom": 47, "magnetic_order": "none"}, "notes_on_the_results": {"notes": ["Within 1.5 eV of the Fermi level the density of states, per eV and atom and averaged over about 0.1 eV, is highest (1.01) at −1.20 eV. Within 1.5 eV of the Fermi level it is lowest (0.51) at +0.60 eV."]}, "run_times": {"this_property": ["Our DFT code, r²SCAN single point with density of states (20 atoms, 144 k-points, 1,088-point k-mesh for the density of states): 2.5 min on 16 vCPUs (Intel Xeon)."]}}